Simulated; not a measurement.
{"property": "binding of a point defect to a dislocation", "host": "AlAs", "host_structure": "zinc-blende", "dislocation": "90° Shockley partial", "burgers_vector": "1/6⟨112⟩, 2.32 Å long", "line": "⟨110⟩", "glide_plane": "{111}", "core": "Al core", "form": "glide set, with the double-period reconstruction", "defect": "Fe in place of Al", "series": ["Substitutes for Al, and its vacancy, at the 90° Shockley partial (Al core; double period) in AlAs, by defect", "Fe in place of Al at the dislocations of AlAs, by dislocation"], "definition": "The defect's energy in the perfect crystal less that at its best place found at the core, each over the same cell without it, so that a positive value means attraction. The defect is defined by the atoms added and removed, and may take any shape. The main value has the Fermi level at the middle of each method's own gap, and on each side the charge that HSE06 makes stable there, among those found. The cores' own bands keep their filling.", "cell": "A periodic cell of 576 atoms, 16.1 Å long along the line, has two straight dislocations of opposite sign, joined by a ribbon of intrinsic stacking fault. Each lies 20 Å from the nearest other, and the cell was strained to cancel its mean stress, except along the line. The two cores are chemically unlike, and can carry opposite charges, which shifts each one's electrostatic potential. One dislocation takes the defect.", "method": "Plane-wave PAW DFT in our DFT code, at 0 K, with no vibrations or spin–orbit coupling. Every run has a cutoff of 330 eV (the middle of its fade, and below the program's default for many elements), with our DFT code's larger frozen core for As, and Gaussian smearing of 0.01 eV. r²SCAN relaxed the structures, at its own lattice. The values in HSE06 and a dielectric-dependent r²SCAN hybrid (12.1% exact exchange, which is 1/ε∞ in r²SCAN) are single points on those. Each supercell's energy follows our DFT code's search for lower electronic states, magnetic ones included. The reference is a perfect supercell of 576 atoms with the same length along the line. Forces are under 0.02 eV/Å, at the k-point (¼, ¼, ¼). Charged cells have Kumagai and Oba's correction, with r²SCAN's static permittivity (a mean of 10.3), and the two cells are aligned by the potential at the atoms farthest from the cores. A charge counts only where our own test finds its carriers bound to the defect, and not spread through the cell or along a core. A carrier that only a hybrid's own relaxation would trap is missed.", "search": "At the core the learned potential PET-OMat made 64 relaxations, from unlike sites and from random leaps. At each charge of the main search another learned potential relaxed 44 starts. DFT relaxed 27 structures: the lowest of those and some sites picked for their strain or bonding, and at other charges its own lowest and some with a bond opened, and some for their likeness to the crystal's best. The perfect crystal was searched likewise, with 3 in DFT.", "known_errors": "This kind of calculation missed its small check against measurements. In Si, r²SCAN binds neutral O 44% and neutral B 90% more strongly than measured, and neutral Au 53% more weakly, though measurements average over sites. A weaker check of sites, mostly against images of nitride alloys, passed with 9 of 10: in eight cases in GaN, AlN and diamond (four from one experiment) r²SCAN puts the solute on the observed side of the core, as its size alone would, and in GaN it picks the dislocation that gathers more Al, but not the one that gathers more Mg. Binding energies in other hosts, and the charge levels, are unchecked. In 15 repeats, a cell with 1.8 times the atoms changed r²SCAN's binding by 0.025 eV (3%) on average, and by up to 0.08 eV (20%) for a charged dopant in GaAs. In 5, a longer line changed it by 0.016 eV (1%) on average. In 29 random cases, two searches from different seeds, one twice as wide and neither with exchanges of atoms, gave main values within 0.05 eV in 25. For a vacancy and an interstitial in SiC they differed by 0.6 and 0.7 eV (19 and 66%). In 6 cases the energy at some charge differed by over 0.1 eV, so the other charges and the levels are less sure. On 67 bindings in 14 semiconductors, r²SCAN in VASP differed by 0.024 eV (2%) on average, and at most by 0.18 eV (43%), for Cu in InP. That leaves out five in which VASP ended in another spin state, and those in which it gave no value. In 58 tests of r²SCAN, PBEsol and RPBE on small cells, these settings gave forces within 0.5% of those at 600 eV with the default cores.", "doubts": ["A charged defect's binding here includes the electrostatic potential of a charged line, which depends on the distance to the other core, and in a real crystal on its screening."], "charge": {"at_the_core": 1, "in_the_perfect_crystal": -1}, "binding_energy_eV": {"r²SCAN": 0.87, "HSE06": 0.75, "dielectric-dependent r²SCAN hybrid": 0.82}, "agreement": "All find attraction. They span 0.12 eV, or 15% of their mean size.", "by_charge": {"+3": {"r²SCAN at the core": "3 As + 2 Al at 2.43–3.00 Å, 4.0 μB, but not stable while the clean core is neutral, so the core itself may hold these carriers", "r²SCAN in the perfect crystal": "not calculated"}, "+2": {"r²SCAN at the core": "4 As + 2 Al at 2.47–3.07 Å, 3.0 μB, but not stable while the clean core is neutral, so the core itself may hold these carriers", "r²SCAN in the perfect crystal": "not calculated"}, "+1": {"r²SCAN at the core": "3 As + 1 Al at 2.37–2.90 Å, 4.0 μB", "r²SCAN in the perfect crystal": "leaves holes in a band"}, "0": {"r²SCAN at the core": "3 As + 1 Al at 2.35–2.62 Å, 3.0 μB", "r²SCAN in the perfect crystal": "4 As at 2.44 Å, 5.0 μB", "binding_eV": {"r²SCAN": 0.57, "HSE06": 0.7}}, "−1": {"r²SCAN at the core": "4 As at 2.47–2.53 Å, 4.0 μB", "r²SCAN in the perfect crystal": "4 As at 2.45 Å, 4.0 μB", "binding_eV": {"r²SCAN": 0.04, "HSE06": 0.06}}}, "charge_levels": {"about": "Transitions between the charges that count, in eV above the perfect crystal's valence edge, so with no shallow, hydrogen-like ones. HSE06 has only the charges that r²SCAN makes stable, or nearly so, in or near its gap, at the core or in the crystal. The core's are given only within the window in which the clean core stays neutral, as judged by the clean array's bands and by opening a bond to trap two carriers. Here it's narrowed by a deeper trap, which separate runs found by relaxing a guest's charged form without the guest.", "r²SCAN": {"crystal's_gap": 1.81, "in_the_perfect_crystal": {"0/−1": 0.98}, "window": [0.81, 1.29], "at_the_core": {"+1/0": 1.13}, "binding_eV_with_the_Fermi_level_at_the_window's_ends": [0.89, 0.26]}, "HSE06": {"crystal's_gap": 2.09, "in_the_perfect_crystal": {"0/−1": 0.82}, "window": [0.97, 1.68], "at_the_core": {"+1/0": 1.32, "0/−1": 1.46}, "binding_eV_with_the_Fermi_level_at_the_window's_ends": [0.9, 0.06]}}, "by_place": {"about": "r²SCAN's binding at each unlike place that it relaxed, with the charge 0 there and in the perfect crystal.", "columns": ["x from the core's middle (Å)", "y", "the clean site's volume (% over the crystal's)", "nearest atoms", "binding (eV)"], "rows": [[-0.6, 0.6, 1.8, "3 As + 1 Al at 2.35–2.62 Å, with 3 μB, for 5 in the crystal", 0.57], [0.3, 0.6, 2.3, "3 As + 1 Al at 2.35–2.63 Å, with 3 μB, for 5 in the crystal", 0.56], [-0.3, -2.8, 6.4, "4 As at 2.43–2.53 Å", 0.16], [-1.3, 3.7, -5.0, "4 As at 2.42–2.45 Å", 0.09], [9.2, -9.4, 0.0, "4 As at 2.44 Å", 0.0, "between the dislocations"]]}, "structures_in_r²SCAN": {"about": "Of the main states. Atoms are given in Å from the guest, with z along the line, and at the core y normal to {111}. The crystal's nearest neighbours are 2.46 Å apart. A Löwdin charge depends on its basis, and suits only a comparison of the two places.", "clean_core": {"period_ang": 8.03, "in_8.03_ang_of_line": {"rings_of_3_4_5_or_7_atoms": {"5": 4, "7": 8}, "atoms_without_their_four_usual_neighbours": {"Al bonded to 1 Al and 3 As": 4}}, "shortest_and_longest_bonds_ang": {"Al–As": [2.4, 2.6], "Al–Al": [2.57, 2.58]}, "least_and_greatest_bond_angle_deg": [92, 136]}, "at_the_core": {"ang_from_the_core's_middle": 0.7, "side": "the extra half-plane's (compressed)", "clean_site's_Voronoi_volume_percent_over_the_crystal's": 2.3, "clean_site's_neighbours": {"Al": 1, "As": 3}, "electron's_potential_energy_at_the_clean_site_over_the_far_atoms'_eV": 0.97, "nearest_atoms": "3 As + 1 Al at 2.37–2.90 Å", "ang_off_its_site": 0.39, "host_atoms_that_moved_over_0.3_bonds": 0, "Lowdin_charge_e": 0.98, "moment_added_to_the_cell_muB": 4.0, "guest's_Hirshfeld_moment_muB": 3.38, "charge_correction_eV": 0.07, "atoms": ["Fe 0.00 0.00 0.00", "As -0.73 -0.99 -2.03", "As -0.44 2.34 0.33", "As 0.40 -1.07 2.15", "Al 2.48 -0.06 -1.51", "Al -3.23 -0.17 -1.54", "Al 2.67 -0.22 2.43", "Al 1.84 3.16 0.38", "As 3.70 -1.05 0.37", "Al -0.45 -3.45 -1.72", "Al -1.48 3.17 -1.71", "Al -1.02 -0.03 3.82", "As 2.91 2.34 -1.65", "Al -0.19 -3.45 2.33", "Al -1.53 3.19 2.37", "Al -3.32 -0.02 2.67", "As 0.88 -4.25 0.26", "As 2.94 2.24 2.36", "As -4.26 -0.97 0.54"]}, "in_the_perfect_crystal": {"nearest_atoms": "4 As at 2.45 Å", "ang_off_its_site": 0.01, "host_atoms_that_moved_over_0.3_bonds": 0, "Lowdin_charge_e": 0.98, "moment_added_to_the_cell_muB": 4.0, "guest's_Hirshfeld_moment_muB": 3.38, "charge_correction_eV": 0.07, "atoms": ["Fe 0.00 0.00 0.00", "As 1.17 -0.82 1.99", "As -2.31 -0.80 0.00", "As -0.01 2.45 -0.01", "As 1.16 -0.82 -2.00", "Al 0.02 -0.01 3.98", "Al -2.32 -3.24 -0.01", "Al 2.28 3.27 -0.01", "Al 0.02 -0.01 -3.99", "Al -1.15 3.28 1.97", "Al 1.17 -3.25 2.01", "Al -3.48 -0.01 1.98", "Al 3.46 -0.02 2.01", "Al -3.47 -0.01 -1.99", "Al 1.17 -3.25 -2.02", "Al -1.15 3.28 -1.99", "Al 3.46 -0.02 -2.02"]}}, "run_times": ["r²SCAN relaxation of the host alone in the dipole's cell, with a search for lower electronic states, in our DFT code (576 atoms): 30 s on one H100.", "a search of a defect's sites and shapes, with the learned potential PET-OMat, 2 runs (576 atoms): 134 to 157 s each on 16 vCPUs (AMD EPYC).", "r²SCAN relaxation of the defect in the dipole's cell, with a search for lower electronic states, in our DFT code, 27 runs (576 atoms): 53 to 216 s each on one H100.", "relaxations with a learned potential, and not DFT, 8 runs (576 atoms): 3 to 10 s each on one shared H100.", "r²SCAN relaxation of the host after the guest has left, in the dipole's cell, with a search for lower electronic states, in our DFT code, 4 runs (576 atoms): 39 to 50 s each on one H100.", "HSE06 single point of the defect in the dipole's cell, with a search for lower electronic states, in our DFT code, 5 runs (576 atoms): 187 to 302 s each on one H100.", "HSE06 single point of the host alone in the dipole's cell, with a search for lower electronic states, in our DFT code (576 atoms): 49 s on one H100.", "r²SCAN relaxation of carriers that the clean core traps, in the dipole's cell, with a search for lower electronic states, in our DFT code, 2 runs (576 atoms): 29 to 52 s each on one H100.", "HSE06 single point of carriers that the clean core traps, in the dipole's cell, with a search for lower electronic states, in our DFT code (576 atoms): 49 s on one H100.", "dielectric-dependent r²SCAN hybrid single point of the defect in the dipole's cell, with a search for lower electronic states, in our DFT code (576 atoms): 222 s on one H100.", "dielectric-dependent r²SCAN hybrid single point of the host alone in the dipole's cell, with a search for lower electronic states, in our DFT code (576 atoms): 77 s on one H100.", "r²SCAN relaxation of the host alone in the perfect supercell, with a search for lower electronic states, in our DFT code (576 atoms): 24 s on one H100.", "r²SCAN relaxation of the defect in the perfect supercell, with a search for lower electronic states, in our DFT code, 3 runs (576 atoms): 72 to 103 s each on one H100.", "HSE06 single point of the defect in the perfect supercell, with a search for lower electronic states, in our DFT code, 2 runs (576 atoms): 329 to 504 s each on one H100.", "HSE06 single point of the host alone in the perfect supercell, with a search for lower electronic states, in our DFT code (576 atoms): 50 s on one H100.", "dielectric-dependent r²SCAN hybrid single point of the defect in the perfect supercell, with a search for lower electronic states, in our DFT code (576 atoms): 382 s on one H100.", "dielectric-dependent r²SCAN hybrid single point of the host alone in the perfect supercell, with a search for lower electronic states, in our DFT code (576 atoms): 72 s on one H100."]}